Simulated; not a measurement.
{"what": "One Xe atom of 6.8 eV hits bare Pt(111), at 45° from the normal, as an ion from a plasma would", "aimed_at": "point 9 of an evenly scattered sequence, travelling at 341° from the x axis", "series": "Other records change one of the energy, the projectile, the angle, the aim and the surface.", "method": "Born–Oppenheimer dynamics on r²SCAN forces from plane-wave PAW DFT in VASP, at a cutoff of 400 eV, with the PAW files Pt and Xe_GW, the Γ point, Gaussian smearing of 0.2 eV and no dipole correction. Our script moved the atoms by velocity Verlet, with a varying time step. The slab was relaxed in r²SCAN, to forces of 0.02 eV/Å, and starts at rest, with no thermal or zero-point motion. The Xe arrives as a neutral atom with 6.8 eV far from the surface, and stands for an ion that has been neutralised on its way in. The atoms at the slab's back are on weak springs, with friction and a mass of at least 16 daltons, so that they take up the shock as a deep solid would. Atoms over 5.5 Å to the side of the first contact have a weaker friction, which takes up what would have spread sideways, unless the projectile has touched them or they're off their sites. Spin-polarised states are tried as atoms come loose, but only for H and for those with two or more unpaired electrons when free, and not always for fast ones, which can be taken out from 1 Å beyond a bond's length. If a trial's state is lower, and the atom or group that gains the moment is loose, that gets the difference back as motion, having been pulled back by too high a state. Otherwise the difference is lost. Whatever comes clear of the slab is taken out of the cell, and its energy is corrected for the rest of its way by calculating it and the slab apart. The run ends 60 fs after the last atom had 1 eV or was on its way out, or at a limit of time or steps. It goes on for up to 510 fs after the hardest collision while a halogen, or a projectile heavier than He, is driven in and most of the energy is potential, since it may then rebound. If a bond has changed, an atom other than H is over 2 Å from its place, or the slab has gained or lost an atom, it's then relaxed with its back held, which is a sudden quench.", "surface": "The slab was cut from the bulk crystal, with 5 atomic layers. The lowest 2 are held at the bulk's places. For this impact it was repeated sideways, to 2.33 times the area. The cell is Pt₁₄₀, over 187 Å², and 9.0 Å thick. Here only 28 atoms count as its back, and the rest are free.", "known_errors": "This is one trajectory, and no yield or mean. The first collision changes smoothly with the aim and the energy, but what leaves and what damage stays can change wholly with a shift of a few tenths of an Å, as a real surface's vibrations would bring. The surface is undamaged, where one under a plasma is soon disordered. The electrons stay in their ground state, so an ion's neutralisation energy and any heating of the electrons are left out. The usual cells' sizes and frictions were tested with the learned potential NEP89 and a ZBL repulsion, on 780 impacts of Ar at 25 to 75 eV on 13 surfaces, against cells of about 800 to 1,500 atoms, which for the amorphous ones were wider but no deeper. The projectile's fate was the same in 97%, and the energy that it kept differed by a mean 0.4% of the impact's. Where either cell lost an atom off its top, both lost as many in about 70%. The counts of broken bonds differed by 28% of their mean. In r²SCAN this method passed our check against measured scattering and trapping of noble gases on Pt and W, which doesn't test damage or sputtering. For Xe of 4 to 14 eV on Pt(111), the 89 of 96 trajectories that left at the measured angles lost a mean 47% of their energy, against 53% measured at 800 K (Rettner, Barker and Bethune, Phys. Rev. Lett. 67, 2183 (1991), read off a later replot). Their mean error was 11% of the loss, and 34% of its larger changes, of which 94% had the right sign. That met the mark that we had set beforehand. Of He atoms of 8, 15 and 25 eV on W(100), in a narrower cell of 64 atoms with the c(2×2) reconstruction, 0 of 32, 4 of 32, 9 of 32 weren't reflected, which a thin slab and a short run overstate, against 1%, 6%, 20% measured (van Gorkum and Kornelsen, Radiat. Eff. 52, 25 (1980)). That met the mark that we had set beforehand.", "depths": "Depths count down from the host's top, which is the highest atom of its own elements in the slab at rest, outside any loose molecule, and are negative above that. Bonds are judged by distance.", "first_atoms_near_the_line_of_flight_in_r²SCAN": [{"atom": "Pt", "depth_Å": 0.0, "off_the_line_by_Å": 1.84, "bonded_to": "9 Pt", "its_shortest_bond_Å": 2.77, "Bader_charge_e": -0.05}, {"atom": "Pt", "depth_Å": 0.0, "off_the_line_by_Å": 1.91, "bonded_to": "9 Pt", "its_shortest_bond_Å": 2.77, "Bader_charge_e": -0.05}, {"atom": "Pt", "depth_Å": 0.0, "off_the_line_by_Å": 0.55, "bonded_to": "9 Pt", "its_shortest_bond_Å": 2.77, "Bader_charge_e": -0.05}, {"atom": "Pt", "depth_Å": 2.33, "off_the_line_by_Å": 1.9, "bonded_to": "12 Pt", "its_shortest_bond_Å": 2.77, "Bader_charge_e": 0.04}], "outcome_in_r²SCAN": "The Xe is reflected, and keeps 4.01 eV (58.9% of its energy). Nothing else leaves within 430 fs. No bond is left broken or new.", "the_trajectory_in_r²SCAN": {"fs": 430, "steps": 87, "the_projectile's_greatest_depth_Å": -1.83, "its_closest_approaches_Å": {"Pt": 2.29}, "what_came_clear": [{"what": "Xe", "through": "the top", "clear_after_fs": 370, "kinetic_energy_far_away_eV": 4.01, "degrees_from_the_normal": 55, "turned_by_degrees": 81, "cost_of_the_rest_of_its_way_when_taken_out_eV": 0.03}], "greatest_kinetic_energy_of_one_of_the_slab's_atoms_eV": {"Pt": {"in_the_trajectory": 0.72, "from_a_head-on_collision_of_two_free_atoms": 6.54}}, "where_the_energy_is_at_the_end_eV": {"the_motion_of_all_that_left": 4.01, "the_motion_of_all_that_stayed": 0.84, "potential_energy": 1.14, "taken_up_by_friction": 0.8, "lost_by_the_total's_error": 0.01}, "some_steps": {"columns": ["fs", "the projectile's depth, Å", "its kinetic energy, eV", "its nearest atom, Å", "the slab's kinetic energy, eV", "the potential energy, eV"], "rows": [[1.3, -4.31, 6.86, "Pt 4.46", 0.0, -0.06], [24.0, -3.8, 6.9, "Pt 3.97", 0.0, -0.1], [44.4, -3.33, 6.9, "Pt 3.59", 0.0, -0.11], [64.9, -2.87, 6.78, "Pt 3.10", 0.0, 0.02], [85.7, -2.42, 6.29, "Pt 2.62", 0.01, 0.5], [108.1, -2.02, 4.72, "Pt 2.30", 0.19, 1.89], [113.0, -1.96, 4.38, "Pt 2.29", 0.31, 2.1], [134.2, -1.84, 3.92, "Pt 2.49", 0.98, 1.88], [189.1, -2.17, 3.91, "Pt 2.58", 1.11, 1.74], [242.4, -2.9, 4.11, "Pt 3.35", 0.85, 1.7], [295.2, -3.67, 4.11, "Pt 3.93", 0.89, 1.56], [348.2, -4.44, 4.06, "Pt 4.52", 1.42, 0.9], [393.5, null, null, null, 1.33, 0.81]]}}, "the_hardest_collision": {"about": "The step with the greatest force on the projectile, before anything had left. Its potential energy counts from the slab at rest and the projectile far away, and is a single point in each method on r²SCAN's structures. ", "fs": 113.0, "depth_Å": -1.96, "nearest_atom": "Pt", "distance_Å": 2.29, "r²SCAN_force_eV_per_Å": 7.3, "the_projectile's_kinetic_energy_eV": 4.38, "potential_energy_eV": {"r²SCAN": 2.1, "r²SCAN+rVV10": 1.78, "PBEsol": 1.57, "RPBE": 2.86}, "the_methods'_spread": "1.29 eV, which is 19% of the impact's energy"}, "starting_structure": {"about": "36 atoms at and beneath the first contact, relaxed in r²SCAN. All places are in Cartesian Å, with x and y from the aim, and z from the host's top. The line of flight crosses x = y = 0 at z = 2.00.", "cell": [[14.422, 2.776, 0.0], [-9.615, 11.102, 0.0], [0.0, 0.0, 23.0]], "atoms": ["Pt -2.31 -0.41 0.00", "Pt 0.09 -1.80 0.00", "Pt -2.31 2.37 0.00", "Pt -4.71 0.98 0.00", "Pt 2.50 2.37 0.00", "Pt 2.50 -3.19 0.00", "Pt 0.09 -4.57 0.00", "Pt -4.71 3.75 0.00", "Pt 4.90 0.98 0.00", "Pt 0.09 0.98 0.00", "Pt 2.50 -0.41 0.00", "Pt 0.10 3.75 0.00", "Pt -2.31 -3.19 0.00", "Pt -4.71 -1.80 0.00", "Pt -2.31 5.14 0.00", "Pt -0.70 -0.41 -2.33", "Pt -0.71 2.37 -2.33", "Pt -3.11 0.98 -2.33", "Pt 1.70 0.98 -2.33", "Pt -3.11 -1.79 -2.33", "Pt 1.70 -1.80 -2.33", "Pt -0.71 -3.18 -2.33", "Pt -3.11 3.76 -2.33", "Pt 1.70 3.76 -2.33", "Pt -5.51 -0.41 -2.33", "Pt -0.70 5.14 -2.33", "Pt -5.51 2.37 -2.33", "Pt 4.10 -0.41 -2.33", "Pt -3.11 -4.57 -2.33", "Pt -1.51 0.98 -4.62", "Pt 0.90 -0.41 -4.62", "Pt -1.51 -1.79 -4.62", "Pt 0.90 2.37 -4.62", "Pt -3.91 -0.40 -4.62", "Pt -1.51 3.76 -4.62", "Pt -3.91 2.37 -4.62"]}, "run_times": ["r²SCAN relaxation in VASP (140 atoms): 4,048 s on 32 vCPUs (AMD EPYC).", "single points of a free atom or molecule in VASP, in several spin states (r²SCAN) (1 atoms): 139 s on 16 vCPUs (AMD EPYC).", "a leg of a r²SCAN trajectory in VASP, 2 runs (141 atoms): 1,813 to 12,483 s each on 32 vCPUs (AMD EPYC, Intel Xeon).", "single points in VASP (r²SCAN, r²SCAN+rVV10, PBEsol, RPBE), 2 runs (140 to 141 atoms): 875 to 1,139 s each on 32 vCPUs (AMD EPYC, Intel Xeon).", "single points of a free atom or molecule in VASP, in several spin states (r²SCAN, r²SCAN+rVV10, PBEsol, RPBE) (1 atoms): 111 s on 16 vCPUs (AMD EPYC).", "r²SCAN single point in VASP, with Bader's charges by critic2 (140 atoms): 1,088 s on 32 vCPUs (Intel Xeon)."]}